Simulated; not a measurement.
{"formula": "CaMgSc4S8", "space_group": "R3m", "property": "band gap", "method": {"name": "HSE06, without phonons or spin–orbit coupling, but for the values that name the coupling", "program": "dft", "known_error": "In our tests on 150 semiconductors to which it gave 1 to 4 eV, HSE06 missed the measured gap by 0.3 eV on average, and was up to about 1 eV too narrow in ionic ones."}, "structure": {"cell": {"a": 7.682, "c": 18.828}, "sites": [["Ca", "3a", 0, 0, 0], ["Mg", "3a", 0, 0, 0.3754], ["Sc", "3a", 0, 0, 0.7551], ["Sc", "9b", 0.1626, 0.8374, 0.2122], ["S", "3a", 0, 0, 0.1402], ["S", "3a", 0, 0, 0.6215], ["S", "9b", 0.1572, 0.8428, 0.464], ["S", "9b", 0.1854, 0.8146, 0.955]], "relaxed_in": "r²SCAN", "starting_structure": "a calculated one from the Alexandria database"}, "values": {"band_gap_eV": 3.16, "gap_type": "direct", "valence_top_at": "Γ", "conduction_bottom_at": "Γ", "least_direct_gap_eV": 3.16, "band_gap_with_spin_orbit_eV": 3.14}, "ground_state": {"method": "r²SCAN", "program": "dft", "energy_above_hull_meV_per_atom": 112, "band_gap_eV": 2.43, "magnetic_order": "none"}, "notes_on_the_results": {"notes": ["The gap with spin–orbit coupling is HSE06's, less the 0.02 eV that the coupling takes from the gap in r²SCAN on this structure."]}, "run_times": {"this_property": ["HSE06 single point with band energies (14 atoms, 3×3×3 k-mesh, bands at 3 k-points): 25 s on 16 vCPUs (AMD EPYC).", "r²SCAN+SOC single point with band energies (14 atoms, 3×3×3 k-mesh, with a search for the band edges over many further k-points): 28 s on 16 vCPUs (AMD EPYC).", "Together these used 14 vCPU-minutes.", "Of these, the runs added for a study of the band edges with spin–orbit coupling (methods run: r²SCAN+SOC) used 7.5 vCPU-minutes.", "A calculation may also rest on runs that weren't added for it."]}}